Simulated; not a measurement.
{"series": "The ions of TiCl2X, in the gas", "what_changes": "the ligand X", "about": "These values are gathered from the members' own records, and the series may have further members that aren't given here. A pair of members is compared in the methods that have both. The methods disagree on it if two put it in opposite orders, each by more than any stated margin, and it's otherwise too close to tell if one is within that margin. Signs are counted likewise. A percentage is null where the mean size is within the margin. Agreement between methods doesn't show that they're right.", "quantities": [{"quantity": "the vertical ionisation energy, in eV", "methods_and_checks": ["Single points in PySCF, in a triple-zeta basis with diffuse functions (quadruple zeta for CCSD(T)), on ωB97X-D3(BJ) structures, with a shared spin–orbit shift and, unless the value is vertical, zero-point energy. A member may never have been made. The check that follows covers only the members that are marked as within it. On 24 measured vertical ionisation energies of transition metals' compounds (d⁰ and d¹⁰ halides and oxides, metallocenes and two carbonyls), ωB97M-V is off by a mean of 0.22 eV (2.3%), which passes the limit of 5% that was set beforehand, as do its trends."], "members": [{"member": "TiCpCl2 (X = Cp)", "ωB97M-V": 8.01, "PBE0-D3(BJ)": 7.85, "r²SCAN-D4": 7.6, "B2GP-PLYP-D3(BJ)": 7.56, "CCSD(T)": 7.73}, {"member": "TiHCl2 (X = H)", "ωB97M-V": 9.29, "PBE0-D3(BJ)": 9.14, "r²SCAN-D4": 8.85, "B2GP-PLYP-D3(BJ)": 9.03, "CCSD(T)": 9.06}, {"member": "TiMeCl2 (X = Me)", "ωB97M-V": 8.79, "PBE0-D3(BJ)": 8.63, "r²SCAN-D4": 8.34, "B2GP-PLYP-D3(BJ)": 8.53, "CCSD(T)": 8.6}, {"member": "TiEtCl2 (X = Et)", "note": "TiEtCl2 has 1 further Ti–C contact at a bonding distance (2.44 Å) and 1 further Ti–H contact at a bonding distance (2.06 Å).", "ωB97M-V": 7.94, "PBE0-D3(BJ)": 7.82, "r²SCAN-D4": 7.55, "B2GP-PLYP-D3(BJ)": 7.66, "CCSD(T)": 7.73}, {"member": "TiFCl2 (X = F)", "note": "It's within the check. CCSD(T) is unsure, since its triples move it by 0.78 eV for this value.", "ωB97M-V": 9.59, "PBE0-D3(BJ)": 9.41, "r²SCAN-D4": 9.04, "B2GP-PLYP-D3(BJ)": 9.22, "CCSD(T)": 9.33}, {"member": "TiCl3 (X = Cl)", "note": "It's within the check. CCSD(T) is unsure, since its triples move it by 0.82 eV for this value.", "ωB97M-V": 9.45, "PBE0-D3(BJ)": 9.24, "r²SCAN-D4": 8.87, "B2GP-PLYP-D3(BJ)": 8.96, "CCSD(T)": 9.1}, {"member": "TiCl2Br (X = Br)", "note": "It's within the check. ωB97M-V is 0.41 eV from CCSD(T) for this value, so the main value is unsure. CCSD(T) is unsure, since its triples move it by 0.86 eV for this value.", "ωB97M-V": 9.35, "PBE0-D3(BJ)": 9.11, "r²SCAN-D4": 8.75, "B2GP-PLYP-D3(BJ)": 8.78, "CCSD(T)": 8.95}, {"member": "TiCl2I (X = I)", "note": "It's within the check. ωB97M-V is 0.52 eV from CCSD(T) for this value, so the main value is unsure. CCSD(T) is unsure, since its triples move it by 0.91 eV for this value.", "ωB97M-V": 9.17, "PBE0-D3(BJ)": 8.89, "r²SCAN-D4": 8.53, "B2GP-PLYP-D3(BJ)": 8.46, "CCSD(T)": 8.65}, {"member": "TiCl2(NH2) (X = NH2, amido)", "note": "CCSD(T) is unsure, since its triples move it by 0.71 eV for this value.", "ωB97M-V": 8.49, "PBE0-D3(BJ)": 8.32, "r²SCAN-D4": 8.0, "B2GP-PLYP-D3(BJ)": 8.06, "CCSD(T)": 8.17}, {"member": "TiCl2(NMe2) (X = NMe2, dimethylamido)", "note": "ωB97M-V is 0.38 eV from CCSD(T) for this value, so the main value is unsure. CCSD(T) is unsure, since its triples move it by 0.65 eV for this value.", "ωB97M-V": 7.96, "PBE0-D3(BJ)": 7.77, "r²SCAN-D4": 7.46, "B2GP-PLYP-D3(BJ)": 7.44, "CCSD(T)": 7.58}, {"member": "TiCl2(NEtMe) (X = NEtMe, ethylmethylamido)", "note": "ωB97M-V is 0.38 eV from CCSD(T) for this value, so the main value is unsure. CCSD(T) is unsure, since its triples move it by 0.65 eV for this value.", "ωB97M-V": 7.9, "PBE0-D3(BJ)": 7.7, "r²SCAN-D4": 7.4, "B2GP-PLYP-D3(BJ)": 7.37, "CCSD(T)": 7.52}, {"member": "TiCl2(NEt2) (X = NEt2, diethylamido)", "ωB97M-V": 7.83, "PBE0-D3(BJ)": 7.63, "r²SCAN-D4": 7.33, "B2GP-PLYP-D3(BJ)": 7.29}, {"member": "TiCl2(OH) (X = OH, hydroxo)", "note": "CCSD(T) is unsure, since its triples move it by 0.74 eV for this value.", "ωB97M-V": 8.97, "PBE0-D3(BJ)": 8.79, "r²SCAN-D4": 8.44, "B2GP-PLYP-D3(BJ)": 8.59, "CCSD(T)": 8.7}, {"member": "TiCl2(OEt) (X = OEt, ethoxo)", "note": "CCSD(T) is unsure, since its triples move it by 0.74 eV for this value.", "ωB97M-V": 8.55, "PBE0-D3(BJ)": 8.33, "r²SCAN-D4": 7.99, "B2GP-PLYP-D3(BJ)": 8.08, "CCSD(T)": 8.23}, {"member": "TiCl2(OtBu) (X = OtBu, tert-butoxo)", "ωB97M-V": 8.4, "PBE0-D3(BJ)": 8.18, "r²SCAN-D4": 7.83, "B2GP-PLYP-D3(BJ)": 7.91}], "agreement": {"margin": 0.05, "all methods": {"on_each_member's_sign": {"agree": 15, "disagree": 0}, "on_each_pair's_order": {"agree": 96, "disagree": 5, "too_close_to_tell": 4}}, "PBE0-D3(BJ) against ωB97M-V": {"on_each_member's_sign": {"agree": 15, "disagree": 0}, "on_each_pair's_order": {"agree": 99, "disagree": 0, "too_close_to_tell": 6}, "mean_difference": -0.192, "mean_absolute_difference_as_percent_of_the_mean_size": 2.2, "mean_absolute_difference_in_changes_between_members_as_percent_of_their_mean_size": 6.1}, "r²SCAN-D4 against ωB97M-V": {"on_each_member's_sign": {"agree": 15, "disagree": 0}, "on_each_pair's_order": {"agree": 98, "disagree": 1, "too_close_to_tell": 6}, "mean_difference": -0.514, "mean_absolute_difference_as_percent_of_the_mean_size": 5.9, "mean_absolute_difference_in_changes_between_members_as_percent_of_their_mean_size": 11.3}, "B2GP-PLYP-D3(BJ) against ωB97M-V": {"on_each_member's_sign": {"agree": 15, "disagree": 0}, "on_each_pair's_order": {"agree": 96, "disagree": 5, "too_close_to_tell": 4}, "mean_difference": -0.45, "mean_absolute_difference_as_percent_of_the_mean_size": 5.2, "mean_absolute_difference_in_changes_between_members_as_percent_of_their_mean_size": 19.4}, "CCSD(T) against ωB97M-V": {"on_each_member's_sign": {"agree": 13, "disagree": 0}, "on_each_pair's_order": {"agree": 70, "disagree": 1, "too_close_to_tell": 7}, "mean_difference": -0.316, "mean_absolute_difference_as_percent_of_the_mean_size": 3.6, "mean_absolute_difference_in_changes_between_members_as_percent_of_their_mean_size": 14.2}}}, {"quantity": "the adiabatic ionisation energy, in eV", "methods_and_checks": ["Single points in PySCF, in a triple-zeta basis with diffuse functions (quadruple zeta for CCSD(T)), on ωB97X-D3(BJ) structures, with a shared spin–orbit shift and, unless the value is vertical, zero-point energy. A member may never have been made. Each ion has the lowest form that any start reached. Other isomers weren't searched for, and may lie lower. The check that follows covers only the members that are marked as within it. On 23 measured adiabatic ionisation energies of transition metals' compounds (small oxides, carbonyls, Cp compounds and three monofluorides), ωB97M-V is off by a mean of 0.22 eV (2.9%), which passes the limit of 5% that was set beforehand, as do its trends."], "members": [{"member": "TiCpCl2 (X = Cp)", "ωB97M-V": 7.9, "PBE0-D3(BJ)": 7.73, "r²SCAN-D4": 7.53, "B2GP-PLYP-D3(BJ)": 7.49, "CCSD(T)": 7.63}, {"member": "TiHCl2 (X = H)", "note": "The triplet of TiHCl2⁺ lies too close to its singlet to be sure of its spin.", "ωB97M-V": 8.83, "PBE0-D3(BJ)": 8.69, "r²SCAN-D4": 8.43, "B2GP-PLYP-D3(BJ)": 8.57, "CCSD(T)": 8.56}, {"member": "TiMeCl2 (X = Me)", "ωB97M-V": 8.41, "PBE0-D3(BJ)": 8.25, "r²SCAN-D4": 7.99, "B2GP-PLYP-D3(BJ)": 8.15, "CCSD(T)": 8.18}, {"member": "TiEtCl2 (X = Et)", "note": "TiEtCl2 has 1 further Ti–C contact at a bonding distance (2.44 Å) and 1 further Ti–H contact at a bonding distance (2.06 Å).", "ωB97M-V": 7.72, "PBE0-D3(BJ)": 7.6, "r²SCAN-D4": 7.38, "B2GP-PLYP-D3(BJ)": 7.45, "CCSD(T)": 7.51}, {"member": "TiFCl2 (X = F)", "note": "CCSD(T) is unsure, since its triples move it by 0.67 eV for this value.", "ωB97M-V": 9.3, "PBE0-D3(BJ)": 9.12, "r²SCAN-D4": 8.8, "B2GP-PLYP-D3(BJ)": 8.99, "CCSD(T)": 9.06}, {"member": "TiCl3 (X = Cl)", "note": "CCSD(T) is unsure, since its triples move it by 0.73 eV for this value.", "ωB97M-V": 9.18, "PBE0-D3(BJ)": 8.98, "r²SCAN-D4": 8.67, "B2GP-PLYP-D3(BJ)": 8.76, "CCSD(T)": 8.86}, {"member": "TiCl2Br (X = Br)", "note": "ωB97M-V is 0.37 eV from CCSD(T) for this value, so the main value is unsure. CCSD(T) is unsure, since its triples move it by 0.76 eV for this value.", "ωB97M-V": 9.09, "PBE0-D3(BJ)": 8.87, "r²SCAN-D4": 8.56, "B2GP-PLYP-D3(BJ)": 8.6, "CCSD(T)": 8.73}, {"member": "TiCl2I (X = I)", "note": "ωB97M-V is 0.45 eV from CCSD(T) for this value, so the main value is unsure. CCSD(T) is unsure, since its triples move it by 0.81 eV for this value.", "ωB97M-V": 8.97, "PBE0-D3(BJ)": 8.71, "r²SCAN-D4": 8.41, "B2GP-PLYP-D3(BJ)": 8.35, "CCSD(T)": 8.52}, {"member": "TiCl2(NH2) (X = NH2, amido)", "ωB97M-V": 8.26, "PBE0-D3(BJ)": 8.1, "r²SCAN-D4": 7.83, "B2GP-PLYP-D3(BJ)": 7.91, "CCSD(T)": 8.0}, {"member": "TiCl2(NMe2) (X = NMe2, dimethylamido)", "ωB97M-V": 7.77, "PBE0-D3(BJ)": 7.61, "r²SCAN-D4": 7.37, "B2GP-PLYP-D3(BJ)": 7.35, "CCSD(T)": 7.48}, {"member": "TiCl2(NEtMe) (X = NEtMe, ethylmethylamido)", "note": "TiCl2(NEtMe)⁺ has 2 new Ti–C contacts at a bonding distance (2.31, 2.45 Å). So this value isn't comparable with an intact ion's.", "ωB97M-V": 7.52, "PBE0-D3(BJ)": 7.31, "r²SCAN-D4": 7.08, "B2GP-PLYP-D3(BJ)": 7.09, "CCSD(T)": 7.19}, {"member": "TiCl2(NEt2) (X = NEt2, diethylamido)", "note": "TiCl2(NEt2)⁺ has 2 new Ti–C contacts at a bonding distance (2.31, 2.44 Å). So this value isn't comparable with an intact ion's.", "ωB97M-V": 7.43, "PBE0-D3(BJ)": 7.22, "r²SCAN-D4": 7.0, "B2GP-PLYP-D3(BJ)": 7.0}, {"member": "TiCl2(OH) (X = OH, hydroxo)", "note": "CCSD(T) is unsure, since its triples move it by 0.64 eV for this value.", "ωB97M-V": 8.68, "PBE0-D3(BJ)": 8.5, "r²SCAN-D4": 8.21, "B2GP-PLYP-D3(BJ)": 8.36, "CCSD(T)": 8.45}, {"member": "TiCl2(OEt) (X = OEt, ethoxo)", "note": "CCSD(T) is unsure, since its triples move it by 0.65 eV for this value.", "ωB97M-V": 8.22, "PBE0-D3(BJ)": 8.03, "r²SCAN-D4": 7.74, "B2GP-PLYP-D3(BJ)": 7.82, "CCSD(T)": 7.94}, {"member": "TiCl2(OtBu) (X = OtBu, tert-butoxo)", "ωB97M-V": 8.06, "PBE0-D3(BJ)": 7.86, "r²SCAN-D4": 7.56, "B2GP-PLYP-D3(BJ)": 7.64}], "agreement": {"margin": 0.05, "all methods": {"on_each_member's_sign": {"agree": 15, "disagree": 0}, "on_each_pair's_order": {"agree": 98, "disagree": 1, "too_close_to_tell": 6}}, "PBE0-D3(BJ) against ωB97M-V": {"on_each_member's_sign": {"agree": 15, "disagree": 0}, "on_each_pair's_order": {"agree": 102, "disagree": 0, "too_close_to_tell": 3}, "mean_difference": -0.184, "mean_absolute_difference_as_percent_of_the_mean_size": 2.2, "mean_absolute_difference_in_changes_between_members_as_percent_of_their_mean_size": 5.4}, "r²SCAN-D4 against ωB97M-V": {"on_each_member's_sign": {"agree": 15, "disagree": 0}, "on_each_pair's_order": {"agree": 101, "disagree": 0, "too_close_to_tell": 4}, "mean_difference": -0.452, "mean_absolute_difference_as_percent_of_the_mean_size": 5.4, "mean_absolute_difference_in_changes_between_members_as_percent_of_their_mean_size": 9.8}, "B2GP-PLYP-D3(BJ) against ωB97M-V": {"on_each_member's_sign": {"agree": 15, "disagree": 0}, "on_each_pair's_order": {"agree": 99, "disagree": 1, "too_close_to_tell": 5}, "mean_difference": -0.387, "mean_absolute_difference_as_percent_of_the_mean_size": 4.6, "mean_absolute_difference_in_changes_between_members_as_percent_of_their_mean_size": 14.5}, "CCSD(T) against ωB97M-V": {"on_each_member's_sign": {"agree": 13, "disagree": 0}, "on_each_pair's_order": {"agree": 75, "disagree": 0, "too_close_to_tell": 3}, "mean_difference": -0.288, "mean_absolute_difference_as_percent_of_the_mean_size": 3.4, "mean_absolute_difference_in_changes_between_members_as_percent_of_their_mean_size": 10.0}}}, {"quantity": "the adiabatic electron affinity, in eV", "methods_and_checks": ["Single points in PySCF, in a triple-zeta basis with diffuse functions (quadruple zeta for CCSD(T)), on ωB97X-D3(BJ) structures, with a shared spin–orbit shift and, unless the value is vertical, zero-point energy. A member may never have been made. Each ion has the lowest form that any start reached. Other isomers weren't searched for, and may lie lower. The check that follows covers only the members that are marked as within it. On 36 measured adiabatic electron affinities of transition metals' compounds (mostly oxides and carbonyls, with only two halides), ωB97M-V is off by a mean of 0.20 eV (9.8%), which passes the limit of 12% that was set beforehand, as do its trends."], "members": [{"member": "TiCpCl2 (X = Cp)", "ωB97M-V": 1.56, "PBE0-D3(BJ)": 1.44, "r²SCAN-D4": 1.36, "B2GP-PLYP-D3(BJ)": 1.33, "CCSD(T)": 1.33}, {"member": "TiHCl2 (X = H)", "ωB97M-V": 1.9, "PBE0-D3(BJ)": 1.81, "r²SCAN-D4": 1.7, "B2GP-PLYP-D3(BJ)": 1.74, "CCSD(T)": 1.72}, {"member": "TiMeCl2 (X = Me)", "ωB97M-V": 1.61, "PBE0-D3(BJ)": 1.51, "r²SCAN-D4": 1.38, "B2GP-PLYP-D3(BJ)": 1.47, "CCSD(T)": 1.45}, {"member": "TiEtCl2 (X = Et)", "note": "TiEtCl2 has 1 further Ti–C contact at a bonding distance (2.44 Å) and 1 further Ti–H contact at a bonding distance (2.06 Å). TiEtCl2⁻ has 1 stretched or broken Ti–H bond (3.30 Å). So this value isn't comparable with an intact ion's.", "ωB97M-V": 1.52, "PBE0-D3(BJ)": 1.41, "r²SCAN-D4": 1.27, "B2GP-PLYP-D3(BJ)": 1.38, "CCSD(T)": 1.33}, {"member": "TiFCl2 (X = F)", "ωB97M-V": 1.84, "PBE0-D3(BJ)": 1.75, "r²SCAN-D4": 1.57, "B2GP-PLYP-D3(BJ)": 1.72, "CCSD(T)": 1.68}, {"member": "TiCl3 (X = Cl)", "ωB97M-V": 2.18, "PBE0-D3(BJ)": 2.04, "r²SCAN-D4": 1.84, "B2GP-PLYP-D3(BJ)": 2.0, "CCSD(T)": 1.96}, {"member": "TiCl2Br (X = Br)", "ωB97M-V": 2.28, "PBE0-D3(BJ)": 2.12, "r²SCAN-D4": 1.92, "B2GP-PLYP-D3(BJ)": 2.07, "CCSD(T)": 2.05}, {"member": "TiCl2I (X = I)", "ωB97M-V": 2.43, "PBE0-D3(BJ)": 2.25, "r²SCAN-D4": 2.05, "B2GP-PLYP-D3(BJ)": 2.18, "CCSD(T)": 2.18}, {"member": "TiCl2(NH2) (X = NH2, amido)", "ωB97M-V": 1.32, "PBE0-D3(BJ)": 1.23, "r²SCAN-D4": 1.08, "B2GP-PLYP-D3(BJ)": 1.18, "CCSD(T)": 1.16}, {"member": "TiCl2(NMe2) (X = NMe2, dimethylamido)", "ωB97M-V": 1.25, "PBE0-D3(BJ)": 1.15, "r²SCAN-D4": 0.99, "B2GP-PLYP-D3(BJ)": 1.06, "CCSD(T)": 1.05}, {"member": "TiCl2(NEtMe) (X = NEtMe, ethylmethylamido)", "ωB97M-V": 1.32, "PBE0-D3(BJ)": 1.22, "r²SCAN-D4": 1.08, "B2GP-PLYP-D3(BJ)": 1.11, "CCSD(T)": 1.11}, {"member": "TiCl2(NEt2) (X = NEt2, diethylamido)", "ωB97M-V": 1.36, "PBE0-D3(BJ)": 1.24, "r²SCAN-D4": 1.09, "B2GP-PLYP-D3(BJ)": 1.13}, {"member": "TiCl2(OH) (X = OH, hydroxo)", "note": "TiCl2(OH)⁻ keeps 1 imaginary mode, of up to 96i cm⁻¹, which pushing the atoms that way didn't remove.", "ωB97M-V": 1.45, "PBE0-D3(BJ)": 1.36, "r²SCAN-D4": 1.2, "B2GP-PLYP-D3(BJ)": 1.32, "CCSD(T)": 1.28}, {"member": "TiCl2(OEt) (X = OEt, ethoxo)", "ωB97M-V": 1.38, "PBE0-D3(BJ)": 1.29, "r²SCAN-D4": 1.13, "B2GP-PLYP-D3(BJ)": 1.2, "CCSD(T)": 1.19}, {"member": "TiCl2(OtBu) (X = OtBu, tert-butoxo)", "ωB97M-V": 1.38, "PBE0-D3(BJ)": 1.27, "r²SCAN-D4": 1.12, "B2GP-PLYP-D3(BJ)": 1.19}], "agreement": {"margin": 0.05, "all methods": {"on_each_member's_sign": {"agree": 15, "disagree": 0}, "on_each_pair's_order": {"agree": 89, "disagree": 0, "too_close_to_tell": 16}}, "PBE0-D3(BJ) against ωB97M-V": {"on_each_member's_sign": {"agree": 15, "disagree": 0}, "on_each_pair's_order": {"agree": 94, "disagree": 0, "too_close_to_tell": 11}, "mean_difference": -0.113, "mean_absolute_difference_as_percent_of_the_mean_size": 6.8, "mean_absolute_difference_in_changes_between_members_as_percent_of_their_mean_size": 6.9}, "r²SCAN-D4 against ωB97M-V": {"on_each_member's_sign": {"agree": 15, "disagree": 0}, "on_each_pair's_order": {"agree": 93, "disagree": 0, "too_close_to_tell": 12}, "mean_difference": -0.267, "mean_absolute_difference_as_percent_of_the_mean_size": 16.1, "mean_absolute_difference_in_changes_between_members_as_percent_of_their_mean_size": 13.4}, "B2GP-PLYP-D3(BJ) against ωB97M-V": {"on_each_member's_sign": {"agree": 15, "disagree": 0}, "on_each_pair's_order": {"agree": 92, "disagree": 0, "too_close_to_tell": 13}, "mean_difference": -0.18, "mean_absolute_difference_as_percent_of_the_mean_size": 10.9, "mean_absolute_difference_in_changes_between_members_as_percent_of_their_mean_size": 11.2}, "CCSD(T) against ωB97M-V": {"on_each_member's_sign": {"agree": 13, "disagree": 0}, "on_each_pair's_order": {"agree": 71, "disagree": 0, "too_close_to_tell": 7}, "mean_difference": -0.196, "mean_absolute_difference_as_percent_of_the_mean_size": 11.6, "mean_absolute_difference_in_changes_between_members_as_percent_of_their_mean_size": 7.8}}}, {"quantity": "the peak of the total cross section for ionisation by electrons, in Å²", "methods_and_checks": ["The binary-encounter-Bethe (BEB) model, on PySCF's Hartree–Fock orbitals with its threshold moved to DFT's ionisation energy, or on G₀W₀'s levels from ωB97X-D3(BJ). Both have core potentials beyond Ne. On 1 measured peak cross section of a transition metal's compound, BEB on Hartree–Fock's levels is off by 0.30 Å² (2.0%), but that is too few to judge."], "members": [{"member": "TiCpCl2 (X = Cp)", "BEB on Hartree–Fock's levels": 19.5, "BEB on G₀W₀'s levels": 22.1}, {"member": "TiHCl2 (X = H)", "BEB on Hartree–Fock's levels": 9.8, "BEB on G₀W₀'s levels": 10.8}, {"member": "TiMeCl2 (X = Me)", "BEB on Hartree–Fock's levels": 12.4, "BEB on G₀W₀'s levels": 13.8}, {"member": "TiEtCl2 (X = Et)", "note": "TiEtCl2 has 1 further Ti–C contact at a bonding distance (2.44 Å) and 1 further Ti–H contact at a bonding distance (2.06 Å).", "BEB on Hartree–Fock's levels": 14.9, "BEB on G₀W₀'s levels": 16.7}, {"member": "TiFCl2 (X = F)", "BEB on Hartree–Fock's levels": 9.8, "BEB on G₀W₀'s levels": 11.1}, {"member": "TiCl3 (X = Cl)", "BEB on Hartree–Fock's levels": 12.0, "BEB on G₀W₀'s levels": 13.5}, {"member": "TiCl2Br (X = Br)", "BEB on Hartree–Fock's levels": 12.9, "BEB on G₀W₀'s levels": 14.3}, {"member": "TiCl2I (X = I)", "BEB on Hartree–Fock's levels": 14.1, "BEB on G₀W₀'s levels": 15.5}, {"member": "TiCl2(NH2) (X = NH2, amido)", "BEB on Hartree–Fock's levels": 11.9, "BEB on G₀W₀'s levels": 13.3}, {"member": "TiCl2(NMe2) (X = NMe2, dimethylamido)", "BEB on Hartree–Fock's levels": 16.7, "BEB on G₀W₀'s levels": 18.9}, {"member": "TiCl2(NEtMe) (X = NEtMe, ethylmethylamido)", "BEB on Hartree–Fock's levels": 19.2, "BEB on G₀W₀'s levels": 21.7}, {"member": "TiCl2(NEt2) (X = NEt2, diethylamido)", "BEB on Hartree–Fock's levels": 21.6, "BEB on G₀W₀'s levels": 24.5}, {"member": "TiCl2(OH) (X = OH, hydroxo)", "BEB on Hartree–Fock's levels": 11.0, "BEB on G₀W₀'s levels": 12.5}, {"member": "TiCl2(OEt) (X = OEt, ethoxo)", "BEB on Hartree–Fock's levels": 15.7, "BEB on G₀W₀'s levels": 17.8}, {"member": "TiCl2(OtBu) (X = OtBu, tert-butoxo)", "BEB on Hartree–Fock's levels": 20.5, "BEB on G₀W₀'s levels": 23.3}], "agreement": {"BEB on G₀W₀'s levels against BEB on Hartree–Fock's levels": {"on_each_member's_sign": {"agree": 15, "disagree": 0}, "on_each_pair's_order": {"agree": 104, "disagree": 0, "too_close_to_tell": 1}, "mean_difference": 1.85, "mean_absolute_difference_as_percent_of_the_mean_size": 12.5, "mean_absolute_difference_in_changes_between_members_as_percent_of_their_mean_size": 15.3}}}, {"quantity": "the mean static electronic polarisability, in Å³", "methods_and_checks": ["ωB97M-V without its VV10 term, in PySCF, with all electrons in x2c-TZVPPall and diffuse functions. The polarisability is the electronic part alone, from the dipole in small static fields. The check that follows covers only the members that are marked as within it. On 16 measured polarisabilities (of hydrides, halides, three metallocenes and OsO4), ωB97M-V is off by a mean of 0.31 Å³ (3.6%), which passes the limit of 6% that was set beforehand, as do its trends."], "members": [{"member": "TiCpCl2 (X = Cp)", "ωB97M-V": 16.6}, {"member": "TiHCl2 (X = H)", "ωB97M-V": 10.0}, {"member": "TiMeCl2 (X = Me)", "ωB97M-V": 11.7}, {"member": "TiEtCl2 (X = Et)", "note": "TiEtCl2 has 1 further Ti–C contact at a bonding distance (2.44 Å) and 1 further Ti–H contact at a bonding distance (2.06 Å).", "ωB97M-V": 13.2}, {"member": "TiFCl2 (X = F)", "ωB97M-V": 9.08}, {"member": "TiCl3 (X = Cl)", "ωB97M-V": 11.4}, {"member": "TiCl2Br (X = Br)", "ωB97M-V": 12.6}, {"member": "TiCl2I (X = I)", "ωB97M-V": 14.7}, {"member": "TiCl2(NH2) (X = NH2, amido)", "ωB97M-V": 10.9}, {"member": "TiCl2(NMe2) (X = NMe2, dimethylamido)", "ωB97M-V": 14.9}, {"member": "TiCl2(NEtMe) (X = NEtMe, ethylmethylamido)", "ωB97M-V": 16.7}, {"member": "TiCl2(NEt2) (X = NEt2, diethylamido)", "ωB97M-V": 18.5}, {"member": "TiCl2(OH) (X = OH, hydroxo)", "ωB97M-V": 9.96}, {"member": "TiCl2(OEt) (X = OEt, ethoxo)", "ωB97M-V": 14.0}, {"member": "TiCl2(OtBu) (X = OtBu, tert-butoxo)", "ωB97M-V": 17.7}]}]}